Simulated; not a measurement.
{"formula": "CoPt", "space_group": "C2/m", "property": "plasma frequency and Fermi velocity", "method": {"name": "r²SCAN", "program": "The DFT code and BoltzTraP2 26.3.1", "known_error": "In our tests on 28 metals, its plasma frequencies missed the measured ones by 13% in the median and were mostly too high, most of all in the magnets Fe and FeSn, at 1.7 and 2.6 times the measured."}, "notes": ["BoltzTraP2 interpolated the bands from 1102 irreducible k-points. The sums over the Fermi surface are at 300 K, without spin–orbit coupling. The plasma frequency is Drude's, unscreened. All electrons are taken to have one mean free path λ, which isn't calculated. Correlations that make electrons heavier are left out.", "These are the figures of the magnetic order that is given, and can change much with that order.", "The remaining notes are on the crystal's structure and ground state.", "r²SCAN puts the magnetic metals Cr, Fe and Co too low in energy beside many of their compounds, so one that has been made can seem unstable, most of all where that element is among its competing phases.", "r²SCAN can give a metal moments that are too large, or that the real one lacks, and can choose the wrong order."], "caution": "The crystal's structure or ground state is in some doubt; see the notes after the results.", "values": {"plasma_frequency_eV": 6.04, "rms_fermi_velocity_1e5_m_per_s": 5.06, "resistivity_times_mean_free_path_1e-16_ohm_m2": 8.5, "lowest_plasma_frequency_eV": 5.53, "highest_plasma_frequency_eV": 6.9, "resistivity_times_mean_free_path_along_best_axis_1e-16_ohm_m2": 6.32, "resistivity_times_mean_free_path_along_worst_axis_1e-16_ohm_m2": 10.8, "spin_polarisation_of_current_percent": 50}, "structure": {"cell": {"a": 9.505, "b": 2.678, "c": 4.575, "beta": 114.11}, "sites": [["Co", "4i", 0.1347, 0, 0.309], ["Pt", "4i", 0.3827, 0, 0.2011]], "relaxed_in": "r²SCAN", "starting_structure": "a calculated one from the Alexandria database"}, "ground_state": {"method": "r²SCAN", "program": "dft", "energy_above_hull_meV_per_atom": 54, "magnetic_order": "ferromagnetic"}, "notes_on_the_results": {"notes": ["The plasma frequency is 6.90 eV along b, 5.58 at 3° from c and 5.53 at 3° from the normal to the bc plane, with a root mean square of 6.04.", "The resistivity times λ is 6.32 × 10⁻¹⁶ Ω m² along b, 9.76 at 12° from a and 10.8 at 12° from the normal to the ab plane, with a harmonic mean of 8.50.", "The mean plasma frequency is 5.24 eV for the majority spin and 3.01 eV for the minority spin, which add in squares. In these sums the two spins have 0.14 and 0.59 states per eV and atom, with root-mean-square velocities of 10.1 and 2.80 × 10⁵ m/s. With one relaxation time, the current's spin polarisation is 50%, in favour of the majority spin.", "The remaining notes are on the crystal's structure and ground state.", "Another structure of this formula, a measured one (COD 1525472) in space group P4/mmm, lies 52 meV per atom below the crystal."]}, "run_times": {"this_property": ["r²SCAN single point with band energies, 4 runs (4 atoms, 4,320 k-points, spin-polarised): from 26 s (bands at 396 k-points) to 31 s (bands at 551 k-points) on 16 vCPUs (AMD EPYC), summing to 1.9 min.", "BoltzTraP2, band interpolation and Boltzmann transport, 2 runs (4 atoms, 13 bands): 23 s (396 irreducible k-points) and 33 s (1,102 irreducible k-points) on 4 vCPUs (Intel Xeon).", "Together these used 34 vCPU-minutes."]}}